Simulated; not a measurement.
{"formula": "Ba2Au7Ga", "space_group": "P-4m2", "property": "relaxed structure and formation energy", "method": {"name": "r²SCAN", "program": "dft", "known_error": "On alloys and other crystals with few anions or none in our tests, it missed measured formation enthalpies by 0.05 eV per atom and volumes by 1.5% on average. Its competing phases and elements may have used any of our builds. Put on one zero, their energies agreed within 0.13 meV per atom in nine of ten, but about one magnetic run in fifty ended in another state."}, "notes": ["A learned potential took the relaxation's first steps, and DFT finished it. No distortion of lower symmetry was looked for, except any that an order of spins or orbitals brings, so the crystal may be unstable against one.", "The values with spin–orbit coupling rest on a further run, with no atom moved. All the others leave it out.", "The hull is built from a list of measured and predicted phases of these elements, in the same method. Most of those were relaxed by a learned potential and then loosely by DFT, which in a few left the potential's cell as it was.", "In our tests the cohesive energies of 22 transition metals missed by 0.4 eV per atom on average, and a compound carries its elements' errors in proportion.", "The states at the Fermi level are averaged over about 0.1 eV.", "A label such as Au1 counts that element's sites, in the structure's order.", "The formation energy is relative to bcc Ba, fcc Au and α-Ga.", "Our list of phases has no other structure of this formula, so none was compared."], "values": {"formation_energy_eV_per_atom": -0.527, "energy_above_hull_meV_per_atom": 68, "cohesive_energy_eV_per_atom": 3.61, "band_gap_eV": 0.0, "states_at_fermi_level_per_eV_per_atom": 0.31, "unenhanced_sommerfeld_coefficient_mJ_per_K2_per_mol_of_atoms": 0.74, "density_g_per_cm3": 11.78, "volume_Å3_per_atom": 24.3, "magnetic_order": "none", "formation_energy_with_spin_orbit_eV_per_atom": -0.524, "band_gap_with_spin_orbit_eV": 0.0, "states_at_fermi_level_with_spin_orbit_per_eV_per_atom": 0.32, "dimensions_of_bonding": 3, "is_polar": false, "nearest_neighbours_Å": {"Au–Au": 2.68, "Au–Ga": 2.69, "Ba–Au": 3.51}, "neighbours": {"Ba": "14 Au at 3.51 to 3.69 Å and 2 Ga at 3.69 Å", "Au1 and Au2": "8 Au (4 at 2.80 and 4 at 3.31 Å) and 4 Ba at 3.56 Å [distorted cuboctahedron]", "Au3": "4 Au at 2.69 Å, 4 Ga at 3.31 Å and 4 Ba at 3.69 Å", "Au4": "3 Au (1 at 2.68 and 2 at 2.69 Å), 2 Ga at 2.69 Å and 4 Ba at 3.65 Å", "Au5": "5 Au (1 at 2.68 and 4 at 2.80 Å) and 4 Ba at 3.51 Å", "Ga": "8 Au (4 at 2.69 and 4 at 3.31 Å) and 4 Ba at 3.69 Å"}, "lowest_mixture_of_other_formulas": [{"formula": "BaAu5Ga2", "space_group": "Pnma", "share_of_atoms": 0.4, "formation_energy_eV_per_atom": -0.511, "structure_is_by_analogy": true}, {"formula": "BaAu2", "space_group": "P6/mmm", "share_of_atoms": 0.3, "formation_energy_eV_per_atom": -0.816, "structure_is_from": "the Materials Project"}, {"formula": "BaAu5", "space_group": "P6/mmm", "share_of_atoms": 0.3, "formation_energy_eV_per_atom": -0.486, "structure_is_from": "the Materials Project"}], "energy_above_that_mixture_meV_per_atom": 68}, "structure": {"cell": {"a": 4.687, "c": 11.063}, "sites": [["Ba", "2g", 0, 0.5, 0.2428], ["Au", "1a", 0, 0, 0], ["Au", "1b", 0.5, 0.5, 0], ["Au", "1c", 0.5, 0.5, 0.5], ["Au", "2g", 0, 0.5, 0.6195], ["Au", "2g", 0, 0.5, 0.8622], ["Ga", "1d", 0, 0, 0.5]], "relaxed_in": "r²SCAN", "before_relaxation": {"source": "a calculated one from the Alexandria database", "space_group": "P-4m2", "cell": {"a": 4.749, "c": 11.179}, "sites": [["Ba", "2g", 0, 0.5, 0.2403], ["Au", "1a", 0, 0, 0], ["Au", "1b", 0.5, 0.5, 0], ["Au", "1c", 0.5, 0.5, 0.5], ["Au", "2g", 0, 0.5, 0.6207], ["Au", "2g", 0, 0.5, 0.8633], ["Ga", "1d", 0, 0, 0.5]]}}, "notes_on_the_results": {"notes": ["No lower state came from starting with parallel spins."]}, "run_times": {"relaxation_and_ground_state": ["The learned potential PET-MAD, first guess at the structure, which DFT may not use (10 atoms): 16 s on 4 vCPUs (AMD EPYC).", "r²SCAN single point, 5 runs (10 atoms): from 12 s (36 k-points, spin-polarised) to 47 s (384 k-points) on 4 vCPUs, summing to 2.6 min.", "r²SCAN relaxation (10 atoms, 192 k-points, 5 steps): 8 s on 16 vCPUs (AMD EPYC).", "r²SCAN single point with band energies (10 atoms, 196 k-points, bands at 101 k-points): 11 s on 16 vCPUs (AMD EPYC).", "r²SCAN single point with density of states (10 atoms, 72 k-points, 576-point k-mesh for the density of states): 23 s on 4 vCPUs (AMD EPYC).", "r²SCAN+SOC single point with density of states (10 atoms, 72 k-points, 576-point k-mesh for the density of states): 33 s on 16 vCPUs (AMD EPYC).", "Together these used 27 vCPU-minutes."]}}